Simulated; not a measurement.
{"material": "amorphous SiO₂/largely crystalline HfO₂ with an oxide layer of 75% In and 25% Sr", "family": "dipole layers between amorphous silica and largely crystalline hafnia", "design": {"dopant": "In", "codopant": "Sr", "share": 25}, "added_cations_1e14_per_cm2": {"In": 5.44, "Sr": 1.81}, "method": "Learned potentials made this structure. NEP89 quenched the two films, and PET-MAD relaxed them, and then, with every mass set to 25 u, melted the middle of the stack at 5000 K, held it at 3200 K for 4.5 ps, cooled it to 1400 K in 9 ps and then to 100 K, and relaxed it. r²SCAN at 500 eV (PAW, Γ point, dipole correction) then relaxed it for up to 12 steps, towards 0.12 eV/Å. Atoms tagged 0 stayed where the potentials put them, and those tagged 2 moved as one body. The undoped stacks' and crystalline oxides' values were calculated beforehand in the DFT code, with the same PAW files. A threshold shift is the vacuum step of a blank, which is the same stack with a layer of HfO₂, less this stack's.", "check_against_measurements": "This method missed its check: for six elements, differences between mean shifts were 0.32 V off, where 0.25 was allowed and predicting no change gives 0.44. That supports a large change's direction, and not its size. The other quantities are unchecked. No measured shift was compared for In. Measured with Sr alone, in other stacks: the most negative of five caps of unknown dose (Kirsch et al., Applied Physics Letters, 2008), whose shifts were 0.25 to 0.6 V in size (Sivasubramani et al., VLSI Symposium 2007).", "limits": "There is no silicon channel, gate metal or fixed charge, and the layer was put at the interface by hand. The potentials have no explicit long-range electrostatics. PET-MAD's energies favour large dipoles more than r²SCAN's do, so it probably exaggerates differences between layers. The slab's free faces can set its gap. The melt's height is fixed by an assumed volume for each oxide, which the added thickness mostly repeats.", "note": "This is one small glass. Its step scatters from glass to glass by 0.6 to 1.2 V, depending on the layer, so only the mean of many is a prediction. A state's shares are as the DFT code divides it among the atoms, and another division would give other shares.", "zero_of_the_shifts": "The blank only adds HfO₂ to HfO₂, which should shift nothing, yet its vacuum step lies 0.26 ± 0.05 V from that of the stack with no layer, for an unknown cause. So the zero of these shifts is unsure by about that much, and those from the blank were mostly more negative than the measured ones.", "threshold_shift_of_all_cells_V": {"mean": -0.549, "standard_error": 0.076, "cells": 127, "mean_from_the_stack_with_no_layer": -0.278}, "r2SCAN": {"vacuum_step_hafnia_less_silica_eV": -1.199, "slab_gap_eV": 2.802, "highest_filled_state_shares": {"Si": 0.0, "O": 0.95, "Hf": 0.05, "In": 0.0, "Sr": 0.0}, "lowest_empty_state_shares": {"Si": 0.03, "O": 0.55, "Hf": 0.04, "In": 0.38, "Sr": 0.0}, "threshold_shift_V": 0.237, "largest_force_left_eV_per_angstrom": 0.183, "dopants": {"In": {"effective_coordination_number": 4.33, "oxygen_bond_angstrom": 2.094, "share_of_its_oxygens_on_Si": 0.52, "share_of_its_oxygens_on_Hf": 0.52}, "Sr": {"effective_coordination_number": 6.23, "oxygen_bond_angstrom": 2.623, "share_of_its_oxygens_on_Si": 0.15, "share_of_its_oxygens_on_Hf": 0.92}}, "Si_O_Si_bridges": 42, "oxygens_on_one_Si": 12, "O_O_bonds": 0}, "structure_from_the_learned_potentials": {"cell_angstrom": [10.5, 10.5, 29.0], "elements": "Si O Si O O Si Si O Si O O O O Si O Si O O O O Si O Si O O Si Si Si O O O O Si O O Si O O O Si O O O Si O Si O O O O O O O Si Si O O O O O O O Si Si Si O Si O O Si O O Hf Hf Hf Hf Hf O O O Hf Hf O Hf Hf O O O O O O Hf O O O O O O Hf Hf O Hf O O O O O O Hf O O O Hf O Hf O Hf Hf O O O O O Hf O Hf O O O O O Hf Hf O Hf Hf O O O O O O O O O O In O O O Sr In In O In O O In In O O O Sr", "tags": "1111001010010000000001011110000101010010101000101011001100011111111100112221222221112211211212121111121211121212221211212212121212211221211121221111111111111111111", "positions_angstrom": [[7.885, 5.161, 8.747], [6.08, 4.2, 12.079], [1.182, 2.048, 10.825], [0.516, 8.197, 12.919], [0.617, 8.298, 5.699], [5.634, 7.336, 8.379], [7.619, 4.288, 11.648], [6.863, 6.361, 8.829], [8.917, 0.606, 14.563], [8.092, 10.269, 7.775], [0.619, 5.64, 5.834], [4.986, 7.959, 9.74], [3.835, 1.949, 5.208], [0.667, 4.243, 6.664], [4.625, 6.351, 7.553], [8.202, 0.136, 6.18], [4.425, 3.103, 7.45], [7.179, 9.641, 5.369], [0.771, 4.534, 8.263], [8.822, 2.155, 8.409], [4.677, 1.736, 8.288], [7.81, 4.227, 10.038], [8.435, 2.931, 7.042], [2.905, 9.467, 9.184], [8.759, 4.062, 16.878], [1.75, 5.004, 11.279], [3.46, 0.576, 12.324], [1.352, 7.004, 6.295], [7.817, 1.752, 6.058], [5.42, 7.312, 5.207], [9.778, 3.491, 6.342], [0.769, 9.485, 10.559], [3.579, 0.453, 5.851], [9.238, 9.651, 19.372], [2.006, 3.444, 6.232], [3.816, 8.853, 10.371], [9.753, 10.49, 5.7], [1.272, 7.04, 7.928], [2.801, 8.013, 11.384], [5.799, 8.831, 5.773], [4.3, 10.105, 11.298], [2.869, 7.014, 5.746], [2.505, 1.781, 11.728], [7.788, 0.97, 8.823], [6.238, 1.427, 8.612], [0.658, 9.84, 6.196], [8.33, 2.877, 12.129], [2.009, 0.063, 5.642], [9.3, 5.998, 8.644], [0.725, 9.852, 7.805], [8.068, 0.723, 10.413], [10.404, 1.404, 11.536], [3.978, 0.544, 7.429], [3.627, 3.347, 6.054], [1.52, 8.922, 11.886], [1.37, 1.267, 9.412], [5.976, 8.555, 7.366], [4.214, 4.76, 5.455], [7.401, 4.099, 7.565], [10.472, 0.295, 15.061], [5.218, 9.764, 16.008], [4.097, 2.036, 9.75], [8.367, 3.689, 15.328], [0.412, 5.987, 8.843], [8.81, 1.398, 11.699], [3.313, 4.832, 11.209], [1.437, 10.154, 9.202], [6.939, 2.244, 17.797], [4.566, 9.791, 5.29], [4.319, 6.324, 5.95], [0.959, 3.637, 10.868], [0.941, 6.124, 10.368], [6.85, 4.337, 22.261], [9.437, 2.584, 23.36], [4.187, 9.586, 23.352], [1.493, 6.118, 19.402], [9.44, 9.583, 23.357], [8.29, 0.837, 23.785], [5.441, 6.084, 21.777], [2.719, 6.086, 21.972], [1.603, 4.337, 22.264], [5.252, 6.214, 19.506], [6.297, 4.427, 20.075], [0.435, 2.486, 19.585], [9.436, 6.082, 23.359], [5.481, 4.339, 23.736], [8.352, 5.654, 12.108], [0.297, 6.936, 15.072], [0.231, 7.839, 23.726], [4.527, 3.589, 16.944], [6.763, 3.911, 15.126], [1.604, 7.837, 22.256], [8.891, 2.71, 19.544], [8.289, 4.337, 23.788], [7.965, 10.049, 15.297], [0.23, 4.332, 23.734], [1.949, 2.553, 18.182], [0.026, 7.536, 18.763], [7.684, 4.08, 18.656], [0.73, 9.441, 19.422], [1.344, 0.796, 20.154], [6.852, 7.832, 22.258], [8.477, 7.548, 16.858], [2.716, 2.589, 21.976], [1.243, 5.555, 17.472], [1.202, 4.285, 20.149], [1.212, 3.035, 15.597], [0.192, 2.579, 21.778], [1.191, 1.401, 16.599], [7.971, 6.082, 21.966], [1.945, 7.963, 20.18], [5.438, 2.595, 21.776], [6.854, 0.836, 22.258], [2.716, 9.587, 21.964], [5.605, 9.54, 19.573], [5.48, 0.838, 23.725], [8.156, 0.917, 18.624], [8.521, 7.766, 18.841], [8.29, 7.829, 23.785], [3.449, 5.545, 19.194], [7.966, 2.588, 21.971], [3.04, 7.84, 23.783], [4.641, 8.031, 18.498], [4.187, 2.588, 23.362], [2.732, 8.292, 15.405], [1.601, 0.836, 22.258], [1.486, 9.693, 17.564], [3.04, 0.835, 23.784], [6.758, 7.735, 20.084], [0.189, 9.588, 21.772], [5.481, 7.837, 23.729], [3.533, 9.519, 17.044], [5.518, 5.222, 15.966], [3.04, 4.34, 23.793], [4.189, 6.087, 23.362], [6.834, 8.658, 16.137], [5.439, 9.582, 21.769], [6.764, 0.695, 20.107], [9.29, 4.814, 14.659], [10.114, 1.263, 17.952], [0.196, 6.082, 21.779], [8.625, 2.116, 15.047], [0.23, 0.832, 23.732], [7.963, 9.584, 21.976], [4.229, 0.131, 18.675], [2.253, 10.056, 12.881], [2.382, 6.541, 14.329], [6.071, 7.028, 15.35], [7.078, 9.494, 18.072], [3.629, 5.274, 15.202], [5.294, 1.678, 15.471], [9.905, 6.177, 13.214], [4.506, 3.162, 11.385], [3.009, 0.722, 16.101], [0.842, 8.97, 14.989], [8.605, 0.428, 12.996], [1.357, 5.486, 12.826], [9.84, 5.894, 16.674], [2.551, 4.104, 16.739], [4.511, 1.497, 13.107], [6.22, 5.611, 17.817], [8.782, 5.729, 18.924], [4.471, 2.547, 19.316]]}, "structure_after_r2SCAN": {"cell_angstrom": [10.5, 10.5, 29.0], "elements": "Si O Si O O Si Si O Si O O O O Si O Si O O O O Si O Si O O Si Si Si O O O O Si O O Si O O O Si O O O Si O Si O O O O O O O Si Si O O O O O O O Si Si Si O Si O O Si O O Hf Hf Hf Hf Hf O O O Hf Hf O Hf Hf O O O O O O Hf O O O O O O Hf Hf O Hf O O O O O O Hf O O O Hf O Hf O Hf Hf O O O O O Hf O Hf O O O O O Hf Hf O Hf Hf O O O O O O O O O O In O O O Sr In In O In O O In In O O O Sr", "tags": "1111001010010000000001011110000101010010101000101011001100011111111100112221222221112211211212121111121211121212221211212212121212211221211121221111111111111111111", "positions_angstrom": [[7.864, 5.142, 8.761], [5.861, 4.0, 11.972], [1.012, 1.87, 10.919], [0.718, 7.838, 13.086], [0.617, 8.298, 5.699], [5.634, 7.336, 8.379], [7.394, 4.106, 11.6], [6.863, 6.361, 8.829], [8.394, 0.092, 14.528], [8.092, 10.269, 7.775], [0.619, 5.64, 5.834], [4.992, 7.937, 9.745], [3.835, 1.949, 5.208], [0.667, 4.243, 6.664], [4.625, 6.351, 7.553], [8.202, 0.136, 6.18], [4.425, 3.103, 7.45], [7.179, 9.641, 5.369], [0.771, 4.534, 8.263], [8.822, 2.155, 8.409], [4.677, 1.736, 8.288], [7.754, 4.172, 10.025], [8.435, 2.931, 7.042], [2.845, 9.353, 9.216], [8.14, 3.524, 16.929], [1.483, 4.802, 11.297], [3.342, 0.438, 12.359], [1.352, 7.004, 6.295], [7.817, 1.752, 6.058], [5.42, 7.312, 5.207], [9.778, 3.491, 6.342], [0.727, 9.23, 10.642], [3.579, 0.453, 5.851], [8.577, 8.987, 19.388], [2.006, 3.444, 6.232], [3.789, 8.768, 10.396], [9.753, 10.49, 5.7], [1.272, 7.04, 7.928], [2.838, 7.879, 11.413], [5.799, 8.831, 5.773], [4.233, 10.042, 11.31], [2.869, 7.014, 5.746], [2.391, 1.673, 11.767], [7.788, 0.97, 8.823], [6.238, 1.427, 8.612], [0.658, 9.84, 6.196], [8.141, 2.721, 12.117], [2.009, 0.063, 5.642], [9.282, 5.97, 8.655], [0.725, 9.852, 7.805], [8.063, 0.626, 10.379], [10.28, 1.261, 11.743], [3.978, 0.544, 7.429], [3.627, 3.347, 6.054], [1.528, 8.703, 11.983], [1.195, 1.06, 9.545], [5.976, 8.555, 7.366], [4.214, 4.76, 5.455], [7.401, 4.099, 7.565], [9.898, -0.277, 15.111], [4.667, 9.24, 16.077], [4.01, 1.968, 9.719], [7.776, 3.131, 15.379], [0.394, 5.978, 8.839], [8.668, 1.237, 11.753], [3.056, 4.708, 11.435], [1.351, 9.972, 9.275], [6.314, 1.602, 17.774], [4.566, 9.791, 5.29], [4.319, 6.324, 5.95], [0.778, 3.445, 10.759], [0.859, 6.018, 10.388], [6.159, 3.662, 22.267], [8.746, 1.908, 23.365], [3.496, 8.911, 23.358], [0.818, 5.453, 19.402], [8.748, 8.908, 23.363], [7.599, 0.162, 23.791], [4.75, 5.409, 21.782], [2.028, 5.41, 21.978], [0.912, 3.662, 22.269], [4.598, 5.582, 19.512], [5.592, 3.763, 20.054], [-0.217, 1.836, 19.597], [8.745, 5.407, 23.364], [4.79, 3.664, 23.742], [7.99, 5.493, 12.178], [-0.274, 6.46, 15.109], [-0.46, 7.163, 23.731], [3.871, 3.079, 16.918], [6.186, 3.412, 15.156], [0.912, 7.162, 22.261], [8.235, 2.08, 19.542], [7.598, 3.662, 23.793], [7.392, 9.442, 15.046], [-0.461, 3.657, 23.739], [1.279, 1.99, 18.191], [-0.644, 6.887, 18.644], [7.031, 3.46, 18.681], [0.05, 8.793, 19.392], [0.685, 0.125, 20.144], [6.161, 7.156, 22.263], [7.811, 6.928, 16.823], [2.025, 1.913, 21.981], [0.592, 4.889, 17.485], [0.556, 3.626, 20.167], [0.576, 2.418, 15.553], [-0.499, 1.904, 21.783], [0.607, 0.834, 16.63], [7.28, 5.407, 21.971], [1.206, 7.307, 20.178], [4.746, 1.919, 21.782], [6.162, 0.161, 22.263], [2.025, 8.912, 21.97], [4.981, 8.921, 19.6], [4.788, 0.163, 23.73], [7.522, 0.288, 18.629], [7.833, 7.13, 18.813], [7.599, 7.154, 23.791], [2.782, 4.961, 19.206], [7.275, 1.913, 21.976], [2.349, 7.165, 23.788], [3.972, 7.453, 18.521], [3.496, 1.913, 23.368], [2.274, 7.754, 15.535], [0.91, 0.161, 22.264], [0.831, 9.036, 17.488], [2.349, 0.16, 23.789], [6.081, 7.094, 20.086], [-0.502, 8.912, 21.778], [4.79, 7.162, 23.734], [2.995, 8.952, 17.106], [4.884, 4.693, 15.957], [2.348, 3.664, 23.798], [3.497, 5.412, 23.367], [6.274, 8.125, 16.038], [4.748, 8.907, 21.775], [6.166, 0.031, 20.118], [8.766, 4.202, 14.706], [9.495, 0.599, 17.978], [-0.495, 5.406, 21.784], [7.984, 1.534, 15.152], [-0.461, 0.156, 23.737], [7.272, 8.908, 21.981], [3.605, -0.447, 18.774], [2.179, 9.916, 12.893], [2.086, 6.273, 14.127], [5.399, 6.513, 15.35], [6.455, 8.853, 18.034], [3.012, 4.806, 15.153], [4.786, 1.163, 15.612], [9.512, 5.59, 13.37], [4.235, 3.019, 11.422], [2.446, 0.193, 16.221], [0.329, 8.406, 15.322], [8.304, 0.178, 12.929], [0.931, 5.075, 12.834], [9.248, 5.353, 16.679], [1.908, 3.567, 16.584], [4.338, 1.336, 13.215], [5.571, 5.024, 17.823], [8.077, 5.119, 19.02], [3.703, 1.981, 19.338]]}, "run_times": ["melt and quench of 2 cells with the learned potential PET-MAD, 64 runs (163 atoms): 2,027 to 4,912 s each on 4 vCPUs (AMD EPYC, Intel Xeon).", "r²SCAN relaxation, 127 runs (163 atoms): 136 to 1,043 s each on 16 vCPUs (AMD EPYC, Intel Xeon).", "HSE06 single point, 4 runs (163 atoms): 420 to 833 s each on 16 vCPUs (AMD EPYC, Intel Xeon)."]}